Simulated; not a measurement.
{"formula": "Mg3MnTe4", "space_group": "P-4m2", "property": "orbital make-up of the electronic states", "method": {"name": "r²SCAN+rVV10, with Löwdin's projections of the states", "program": "our DFT code", "known_error": "In our tests on 61 crystals, our DFT code and VASP agreed within 0.05 eV on a centre and 1 point on a share nine times in ten, but another choice of orbitals often changes a share by 10 to 60% of itself, and typically moves a centre by 0.1 eV, or by 0.3 for an early metal's d and 0.7 for a metal's p."}, "notes": ["Our DFT code projects the states on free atoms' orbitals, made orthogonal by Löwdin's method, and our own script averages over energy, so counts and shares are approximate.", "A shell's centre is the mean energy of the middle 80% of its filled states, over all its element's atoms, and its marks are the means around their 10% and 90% points. Its count includes its share of the bonds, so a formally empty shell has one too.", "Energies are from the valence-band top, and states are counted down to −12 eV, or −17 for Te 5s and Te 5p. A shell may have gaps between its marks, so its centre is a mean and needn't be a level. Weight in a distant band can pull a mark far out, and the centre too.", "The shares of the highest filled and the lowest empty state are means over any states that are degenerate with them. Those within 0.3 eV can differ, since a flatter band nearby can outweigh that state.", "The rest of the states lies in shells that aren't named, such as most elements' outer s, or in no orbital, as between the atoms. Most metals' empty p shells aren't projected on, so their neighbours' counts and shares take in part of that weight.", "These states are calculated without spin–orbit coupling, which would split Te 5p.", "The remaining notes are on the crystal's structure and ground state.", "Without a U, the gap in r²SCAN+rVV10 of a compound with moments on an open d shell can be several times too narrow.", "With spin–orbit coupling a gap in r²SCAN+rVV10 is usually too narrow, so it needn't be nearer the real one than the gap without.", "r²SCAN+rVV10 can choose the wrong magnetic order, or give one to a crystal that really has none."], "structure": {"cell": {"a": 4.525, "c": 12.804}, "sites": [["Mg", "1a", 0, 0, 0], ["Mg", "2f", 0.5, 0.5, 0.2535], ["Mn", "1d", 0, 0, 0.5], ["Te", "2g", 0, 0.5, 0.1268], ["Te", "2g", 0, 0.5, 0.6194]], "relaxed_in": "r²SCAN+rVV10", "starting_structure": "a calculated one from the Materials Project"}, "values": {"filled_shells": {"Mn 3d": {"electrons_per_atom": 5.4, "centre_eV": -2.5, "lower_mark_eV": -3.2, "upper_mark_eV": -0.6}, "Te 5s": {"electrons_per_atom": 1.8, "centre_eV": -10.08, "lower_mark_eV": -10.4, "upper_mark_eV": -9.3}, "Te 5p": {"electrons_per_atom": 5.3, "centre_eV": -1.61, "lower_mark_eV": -3.2, "upper_mark_eV": -0.4}}, "shares_within_0.3_eV_of_the_valence_band_top_percent": {"Te 5p": 79, "Mn 3d": 17, "the rest": 4}, "shares_within_0.3_eV_of_the_conduction_band_bottom_percent": {"Mn 3d": 72, "Te 5p": 4, "Te 5s": 1, "the rest": 23}, "shares_of_the_highest_filled_state_percent": {"Te 5p": 81, "Mn 3d": 16, "the rest": 2}, "shares_of_the_lowest_empty_state_percent": {"Mn 3d": 72, "Te 5p": 2, "Te 5s": 1, "the rest": 25}}, "ground_state": {"method": "r²SCAN+rVV10", "program": "our DFT code", "energy_above_hull_meV_per_atom": 10, "magnetic_order": "antiferromagnetic"}, "run_times": {"this_property": ["Our DFT code, r²SCAN+rVV10 single point with density of states (16 atoms, 4×4×4 k-mesh, 9×9×9 k-mesh for the density of states, spin-polarised): 73 s on 16 vCPUs (AMD EPYC)."]}}